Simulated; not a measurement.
{"formula": "Cs4B9S9", "space_group": "P-1", "property": "surface energy and band edges", "of": {"face": "(1 0 0)", "termination": "Cs (out of Cs3S), with Cs2S (out of Cs3S) at 2.39 Å and S at 2.81 Å beneath it as cut"}, "method": {"name": "r²SCAN on a slab", "program": "dft"}, "notes": ["The cut isn't flat, but goes round some atoms.", "The cut breaks 16.1 Cs–S (3.60 to 4.10 Å) bonds per nm², for the two new faces together.", "The slab is bare and stoichiometric. A learned potential (PET-OMat) chose its cut and starting positions, from which r²SCAN relaxed it.", "The remaining notes are on the crystal's structure and ground state.", "The gap in r²SCAN is typically 20 to 30% too narrow, by our tests."], "caution": "Some of these results are doubtful; see the notes after them.", "values": {"surface_energy_J_per_m2": null, "ionisation_energy_eV": null, "electron_affinity_eV": null}, "structure": {"cell": {"a": 10.432, "b": 10.465, "c": 10.966, "alpha": 103.44, "beta": 92.16, "gamma": 109.7}, "sites": [["Cs", "2i", 0.0108, 0.1492, 0.3786], ["Cs", "2i", 0.3706, 0.1137, 0.13], ["Cs", "2i", 0.3821, 0.3156, 0.7594], ["Cs", "2i", 0.3787, 0.7445, 0.5297], ["B", "2i", 0.024, 0.3787, 0.8772], ["B", "2i", 0.0315, 0.6618, 0.98], ["B", "2i", 0.0413, 0.4906, 0.1456], ["B", "2i", 0.1332, 0.5615, 0.9179], ["B", "2i", 0.1395, 0.454, 0.0222], ["B", "2i", 0.1414, 0.628, 0.0843], ["B", "2i", 0.1793, 0.8522, 0.3007], ["B", "2i", 0.2302, 0.8237, 0.8565], ["B", "2i", 0.2574, 0.4288, 0.2501], ["S", "2i", 0.0107, 0.232, 0.7362], ["S", "2i", 0.0851, 0.8353, 0.9433], ["S", "2i", 0.1079, 0.4749, 0.2985], ["S", "2i", 0.2577, -0.0007, 0.4314], ["S", "2i", 0.2688, 0.6593, 0.8333], ["S", "2i", 0.2823, 0.776, 0.1935], ["S", "2i", 0.2864, 0.4115, 0.0812], ["S", "2i", 0.3296, 0.9651, 0.7981], ["S", "2i", 0.3697, 0.4067, 0.3607]], "relaxed_in": "r²SCAN", "starting_structure": "a measured one from the Crystallography Open Database", "slab": {"atoms": 88, "thickness_A": 19.5, "surface_cell": {"a": 10.46, "b": 10.97, "gamma": 103.4}}}, "ground_state": {"method": "r²SCAN", "program": "dft", "energy_above_hull_meV_per_atom": 0, "magnetic_order": "none"}, "notes_on_the_results": {"notes": ["More than 3.5 Å below the face, neighbouring atoms move 0.5 Å against each other as the slab relaxes, so it may no longer be a piece of this crystal. So its figures are unreliable, and none is given as a value."], "on_the_method": {"known_error": "None applies, since it gives no value."}}, "run_times": {"this_property": ["The learned potential PET-OMat, first guess at the structure, which DFT may not use (44 atoms): 14 s on 4 vCPUs (AMD EPYC).", "The learned potential PET-OMat, screening and relaxations of candidate slabs, 4 runs: from 2.3 min (at most 128 atoms, 1 face) to 7.5 min (at most 128 atoms, 12 faces) on 16 vCPUs, summing to 17 min.", "r²SCAN relaxation in a fixed cell, 9 runs (4 k-points, cell with vacuum): from 31 s (44 atoms, 5 steps) to 1.8 min (88 atoms, 7 steps) on 16 vCPUs (Intel Xeon), summing to 11 min.", "r²SCAN single point, 16 runs: from 8 s (44 atoms, 12 k-points) to 2.0 min (132 atoms, 4 k-points, cell with vacuum) on 16 vCPUs, summing to 10 min.", "r²SCAN single point with band energies, 5 runs: from 10 s (44 atoms, 8 k-points, bands at 1 k-point) to 4.8 min (132 atoms, 4 k-points, bands at 14 k-points, cell with vacuum) on 16 vCPUs (Intel Xeon), summing to 11 min.", "HSE06 single point with band energies (44 atoms, 8 k-points, bands at 1 k-point): 34 s on 32 vCPUs (Intel Xeon).", "HSE06 single point, 4 runs (cell with vacuum): from 49 s (44 atoms, 4 k-points) to 3.8 min (88 atoms, 4 k-points) on 16 vCPUs, summing to 9.6 min.", "Together these used 16 vCPU-hours.", "These runs were for 5 cuts of its faces together."]}}